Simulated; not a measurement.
{"step": "Cu(CF3C(O)CC(CF3)O)(cod)* → Cu(cod)* + CF3C(O)CC(CF3)O*", "abbreviations": {"cod": "1,5-cyclooctadiene, C8H12"}, "face": "θ-CuAl₂(001)", "about": "Part of a network of reactions for the thermal atomic layer deposition of CuAl2 on itself. The slab was cut from the crystal at rev-vdW-DF2's lattice (a = 6.044, c = 4.870 Å), and is 7.1 Å thick, with its lowest 55% of atoms held and Al outermost. In rev-vdW-DF2 it had the lowest surface energy of 29 endings of 9 low-index faces that aren't polar, each in its smallest cell, at chemical potentials midway between those of the film's equilibria with its two neighbouring solids. In rev-vdW-DF2's tests of this slab with Cl, CO and an adatom, a finer k-mesh than the energies' moved an energy of adsorption by up to 0.07 eV (5.8%), a wider cell (where the site was the same) by 0.02 eV (1.8%), and more held layers by 0.10 eV (8.0%), where the percentages are of those energies' mean size. The film is taken to be this form of the crystal, though it may grow in another, or be amorphous.", "method": "Plane-wave PAW DFT in our DFT code. rev-vdW-DF2 made the structures and vibrations, from starts that learned potentials proposed, and r²SCAN+rVV10, optB88-vdW and RPBE are single points on those structures. optB88-vdW is close kin to rev-vdW-DF2, so their agreement shows little, and RPBE has no dispersion, so it binds large fragments too weakly. A star marks what is adsorbed. Each fragment is alone in its cell on a clean face, where a film that grows is crowded and rough. Energies are electronic, with no zero-point energy unless they say so. The slab is Al80Cu30, with its lowest 60 atoms held, in a cell of 1.83 nm² by 27.5 Å, with a dipole correction. Its k-mesh is 2×2 shifted for structures and 3×3 for energies, which are extrapolated from a Gaussian smearing of 0.2 eV. Each energy had a search for lower electronic states. rev-vdW-DF2's also tested for a magnet, and the other methods have spin only where it found one. Wavenumbers are with the slab held still, so by the reduced mass the stretch of a bond to one of its atoms is too low, by up to about half where that atom is much the lighter. Reactants and products are each at their lowest found, and apart, from runs that aren't among those timed here. Atoms count as bonded within 1.22 times the sum of their covalent radii plus 0.1 Å, and hollows of different stacking aren't told apart.", "search": "The learned potential PET-MAD began 32 scans, and refined the lowest, which it also tried at 24 other places. Another learned potential climbed from 32 copies of the lowest tops. A second search began from a low pose of Cu(CF3C(O)CC(CF3)O)(cod)* that DFT had relaxed. DFT tried 2 of the lowest paths, and a lower one may exist. Moves between sites and conformers are taken to be faster than the step. One calculator jumped between all these structures, which is the likely cause of any warning on its trajectory's energy.", "known_errors": ["Against 15 barriers of small molecules on Ru, Rh, Ir and NiAl, derived from measurements (three are those of functionals that match molecular beams, one of them RPBE), the mean absolute error was 0.41 eV (46% of the mean size) in rev-vdW-DF2, 0.50 (55%) in r²SCAN+rVV10, 0.35 (39%) in optB88-vdW and 0.16 (18%) in RPBE. On average rev-vdW-DF2 put the 7 from the gas 0.56 eV (77%) too low, the 5 splittings on the surface 0.29 eV (31%) too low and the 3 recombinations 0.28 eV (22%) too high. In rev-vdW-DF2, 29 differences between them of over 0.2 eV (0.87 on average) were 58% off, and 86% had the right sign. So rev-vdW-DF2 missed our pass mark (0.2 eV and 25%, with differences under 50% off and 85% right in sign). RPBE met it. Trends between faces are barely tested. No measured case had a halogen, a precursor or a large ligand, or was on Mo or a silicide.", "In all 26 whole reactions that were checked against tabulated enthalpies (of metal halides, carbonyls and RuO₄), all four methods put the way from the gaseous precursor to the film too far uphill, by a mean 1.6 to 1.9 eV a molecule (47% to 57% of the mean size). Their spread doesn't show this error, and how it's shared among the steps is unknown.", "A random 162 steps were searched again on PET-MAD alone, about three times as hard and from another seed. In rev-vdW-DF2 its top was over 0.1 eV lower (about 14% of a typical barrier) in 24, and that much higher in 11. Only 10 of the lower ones were converged saddles that lead to the products, and those were at most 0.5 eV lower.", "As a test of the program alone, VASP made r²SCAN+rVV10 single points on the same structures for 1099 steps of smaller fragments without spin. Its barriers differed from our DFT code's by a mean 0.004 eV (0.6% of their mean size), and by at most 0.03."], "outcome": "The top is a saddle that was converged on DFT's forces, with a negative curvature along its mode. DFT relaxations from its two sides gave the structures before and after it. Those could stop at 0.05 eV/Å, so either may be a shelf and no true minimum.", "top_above_the_reactants_eV": {"rev-vdW-DF2": 0.15, "r²SCAN+rVV10": 0.23, "optB88-vdW": 0.14, "RPBE": 0.06, "range": "0.17 eV, 117% of their mean size (0.09 eV without RPBE)"}, "reaction_energy_eV": {"rev-vdW-DF2": -0.66, "r²SCAN+rVV10": -0.58, "optB88-vdW": -0.61, "RPBE": -1.07, "range": "0.49 eV, 67% of their mean size (0.08 eV without RPBE)", "signs": "agree"}, "rates": {"about": "By transition-state theory, at kT/h over the highest in free energy of the top and the two sides, with no tunnelling, diffusion or count of equivalent paths. Where two fragments meet, a constant is per site, and is to be multiplied by both coverages. The adsorbate's atoms vibrate harmonically on a rigid slab, with imaginary modes and those under 50 cm⁻¹ raised to that, which understates the entropy of what is loosely bound.", "°C": [200, 300, 400], "forward": {"rev-vdW-DF2_zero_point_change_to_the_top_eV": 0.0, "rev-vdW-DF2_prefactor_over_the_top_at_300_°C_per_s": "3.9e+12", "log10_rate_constant_per_s": {"rev-vdW-DF2": [11.0, 11.3, 11.5], "r²SCAN+rVV10": [10.2, 10.6, 10.9], "optB88-vdW": [11.1, 11.4, 11.6], "RPBE": [12.0, 12.1, 12.2], "range": [1.8, 1.5, 1.3], "range_without_RPBE": [0.9, 0.8, 0.7]}}, "backward": {"rev-vdW-DF2_zero_point_change_to_the_top_eV": -0.02, "rev-vdW-DF2_prefactor_over_the_top_at_300_°C_per_s": "8.1e+11", "log10_rate_constant_per_s": {"rev-vdW-DF2": [3.4, 4.9, 6.0], "r²SCAN+rVV10": [3.5, 5.0, 6.0], "optB88-vdW": [4.1, 5.4, 6.4], "RPBE": [0.0, 2.1, 3.6], "range": [4.1, 3.3, 2.8], "range_without_RPBE": [0.7, 0.5, 0.4]}}}, "in_rev-vdW-DF2": {"apart": {"Cu(CF3C(O)CC(CF3)O)(cod)*": "Cu to 3 Al; C to 1 Al (×3); O to 1 Al; C to 1 Al and 1 Cu; C to 2 Al; O to 2 Al", "Cu(cod)*": "Cu to 4 Al and 1 Cu; C to 1 Al (×2)", "CF3C(O)CC(CF3)O*": "O to 1 Al; C to 1 Al; C to 2 Al; O to 2 Al"}, "along_the_path": {"before": {"eV_against_the_top_on_the_structures_mesh": -0.15, "parting_Cu1–O22_Å": 2.13, "bonded": "Cu to 3 Al; C to 1 Al (×3); O to 1 Al; C to 1 Al and 1 Cu; C to 2 Al; O to 2 Al"}, "top": {"eV_against_the_top_on_the_structures_mesh": 0.0, "parting_Cu1–O22_Å": 3.06, "bonded": "Cu to 2 Al; C to 1 Al (×3); O to 1 Al; C to 1 Al and 1 Cu; C to 2 Al; O to 2 Al"}, "after": {"eV_against_the_top_on_the_structures_mesh": -0.57, "parting_Cu1–O22_Å": 4.33, "bonded": "Cu to 4 Al and 1 Cu; C to 1 Al (×3); O to 1 Al; C to 1 Al and 1 Cu; C to 2 Al; O to 2 Al"}}, "at_the_top": {"bonds_to_the_slab_Å": {"Cu1–Al(s)": [2.39, 2.46], "C2–Al(s)": [2.04], "C4–Al(s)": [2.04], "O22–Al(s)": [1.77], "C23–Al(s)": [2.11], "C24–Al(s)": [1.97], "C24–Cu(s)": [2.18], "C25–Al(s)": [2.04, 2.49], "O26–Al(s)": [1.82, 1.92]}, "own_bonds_Å": {"C2–C4": 1.55, "C4–C6": 1.53, "C6–C9": 1.55, "Cu1–C12": 2.26, "C9–C12": 1.5, "Cu1–C14": 2.17, "C12–C14": 1.37, "C14–C16": 1.5, "C2–C19": 1.55, "C16–C19": 1.54, "O22–C23": 1.43, "C23–C24": 1.5, "C24–C25": 1.52, "C25–O26": 1.5, "C25–C27": 1.51, "C27–F28": 1.35, "C27–F29": 1.38, "C27–F30": 1.36, "C23–C31": 1.52, "C31–F32": 1.35, "C31–F33": 1.38, "C31–F34": 1.36}, "bader_charge_e": -5.74, "bader_charges_e": {"Cu1": -0.39, "C2": -0.61, "C4": -0.59, "C6": 0.04, "C9": 0.05, "C12": -0.08, "C14": -0.11, "C16": 0.04, "C19": 0.05, "O22": -1.29, "C23": 0.02, "C24": -0.82, "C25": -0.16, "O26": -1.41, "C27": 1.7, "F28": -0.63, "F29": -0.64, "F30": -0.62, "C31": 1.68, "F32": -0.62, "F33": -0.65, "F34": -0.65}, "work_function_eV": {"clean": 4.06, "with_it": 4.29}, "d_band_centre_of_the_bonded_atoms_when_clean_eV": -3.83, "largest_move_of_a_slab_atom_Å": 0.6, "wavenumbers_cm-1": "30i 48 59 70 75 86 95 99 114 118 130 138 144 163 169 193 199 207 210 244 245 248 275 283 323 326 353 361 374 392 427 441 465 480 508 520 523 527 571 595 611 622 667 683 699 707 731 747 770 778 796 812 842 847 893 932 938 942 963 966 986 988 1009 1022 1045 1048 1071 1089 1092 1099 1122 1153 1190 1192 1207 1214 1227 1247 1265 1277 1302 1318 1324 1348 1379 1392 1397 1422 1458 1568 2712 2818 2846 2857 2893 2905 2936 2939 2978 2984 3013 3028", "structure_Å": "Cu1 0.00 0.00 1.84; C2 -0.61 -3.69 1.92; H3 -0.88 -4.74 1.68; C4 0.92 -3.76 2.12; H5 1.13 -4.67 2.73; C6 1.69 -2.62 2.78; H7 2.72 -2.98 2.97; H8 1.81 -1.77 2.09; C9 1.14 -2.03 4.11; H10 0.60 -2.81 4.67; H11 2.00 -1.74 4.74; C12 0.28 -0.81 3.93; H13 0.75 0.14 4.21; C14 -1.04 -0.79 3.58; H15 -1.55 0.19 3.66; C16 -1.99 -1.93 3.38; H17 -2.65 -1.95 4.27; H18 -2.68 -1.66 2.55; C19 -1.50 -3.37 3.14; H20 -1.04 -3.77 4.06; H21 -2.43 -3.96 3.02; O22 2.56 1.67 1.90; C23 3.86 1.10 1.81; C24 4.87 1.99 1.15; C25 5.33 3.38 1.56; O26 6.76 3.38 1.12; C27 5.33 3.89 2.98; F28 4.08 4.02 3.46; F29 5.90 5.14 3.01; F30 6.05 3.14 3.86; C31 4.24 0.58 3.19; F32 3.91 1.39 4.22; F33 3.62 -0.62 3.46; F34 5.58 0.33 3.29; Al(s) 1.09 -0.68 -0.17; Al(s) -1.13 1.42 0.18; Al(s) -1.31 -3.01 0.13; Al(s) 1.82 -4.12 0.32; Al(s) 1.81 1.91 0.31; Al(s) 4.09 -0.38 0.32; Cu(s) 4.22 1.96 -0.93; Al(s) 6.62 1.64 0.33; Al(s) 4.15 4.31 0.19; Al(s) 7.33 4.69 -0.03"}}, "notes": ["Whatever has over nine atoms other than H is in a wider cell than the rest. Each energy is taken against its own cell's clean slab."], "run_times": ["a search for a fragment's poses with the learned potential PET-MAD (144 atoms): 1,766 s on 16 vCPUs (AMD EPYC).", "a search for a step's saddles with the learned potential PET-MAD, 2 runs (144 atoms): 1,485 to 1,803 s each on 16 vCPUs (AMD EPYC).", "rev-vdW-DF2 search for a saddle and its ends in our DFT code, with the learned potential PET-MAD choosing the steps, 2 runs (144 atoms): 691 to 802 s each on 16 vCPUs (AMD EPYC).", "rev-vdW-DF2 relaxation of a slab in our DFT code (110 atoms): 31 s on 16 vCPUs (AMD EPYC).", "rev-vdW-DF2 single point on a slab in our DFT code, with a search for lower electronic states, 3 runs (110 to 144 atoms): 26 to 589 s each on 16 vCPUs (AMD EPYC, Intel Xeon).", "r²SCAN+rVV10 single point on a slab in our DFT code, with a search for lower electronic states, 2 runs (110 to 144 atoms): 165 to 518 s each on 16 vCPUs (AMD EPYC, Intel Xeon).", "optB88-vdW single point on a slab in our DFT code, with a search for lower electronic states, 2 runs (110 to 144 atoms): 61 to 88 s each on 16 vCPUs (AMD EPYC).", "RPBE single point on a slab in our DFT code, with a search for lower electronic states, 2 runs (110 to 144 atoms): 47 to 103 s each on 16 vCPUs (AMD EPYC, Intel Xeon).", "searches for saddles and their ends with a learned potential, and not DFT (144 atoms): 41 s on one shared H100.", "rev-vdW-DF2 force constants of an adsorbate by finite differences in our DFT code, 6 runs (144 atoms): 1,132 to 4,400 s each on 16 vCPUs (AMD EPYC, Intel Xeon)."]}